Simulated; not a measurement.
{"formula": "V5NiRu6", "space_group": "Immm", "property": "magnetic moments under pressure", "method": {"name": "r²SCAN, from cells of slightly less and more volume with the shape and atoms relaxed, at 0 K", "program": "dft", "known_error": "In our tests of r²SCAN on three strongly magnetic metals, the net moment's fall with pressure was within 12% of the measured one in two of them, but three times too small in YFe₂, and in 29 crystals whose d ln m/d ln V was 1 or more, another meta-GGA found no magnetic order in half, and typically differed by a factor of two in the rest."}, "caution": "The crystal's structure or ground state is in some doubt; see the notes after the results.", "values": {"log_moment_slope_with_log_volume": 7.79, "hydrostatic_bulk_modulus_GPa": 253}, "structure": {"cell": {"a": 4.201, "b": 5.996, "c": 12.545}, "sites": [["V", "2a", 0, 0, 0], ["V", "4i", 0, 0, 0.3451], ["V", "4j", 0.5, 0, 0.1692], ["Ni", "2d", 0.5, 0, 0.5], ["Ru", "4h", 0, 0.2595, 0.5], ["Ru", "8l", 0, 0.2448, 0.1699]], "relaxed_in": "r²SCAN", "starting_structure": "a calculated one from the Alexandria database"}, "ground_state": {"method": "r²SCAN", "program": "dft", "energy_above_hull_meV_per_atom": 30, "magnetic_order": "ferrimagnetic"}, "notes_on_the_results": {"notes": ["With 2% less and more volume (steps of 0.02 in ln V), and the shape and atoms relaxed, in the same magnetic order, the pressure changes by +5.32 and −4.79 GPa, which is a bulk modulus of 253 GPa. Each 1% of volume changes a by 0.28%, b by 0.40% and c by 0.32%.", "The integral of the spin density's size, which is 0.39 μB per atom, changes by −15.22% when squeezed and by +15.96% when stretched, so d ln m/d ln V is 7.79. The net moment changes by −0.101 and +0.123 μB per formula unit.", "The remaining notes are on the crystal's structure and ground state.", "DFT often gives a metal weak moments that the real one lacks, so this one's may not be real."]}, "run_times": {"this_property": ["r²SCAN relaxation in a fixed cell, 8 runs (12 atoms, 540 k-points, spin-polarised): from 26 s to 85 s (both of those: 4 steps) on 16 vCPUs, summing to 6.6 min."]}}